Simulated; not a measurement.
{"formula": "La9Ga4", "space_group": "I4/m", "property": "electric field gradients and quadrupole couplings", "method": {"name": "r²SCAN", "program": "dft", "known_error": "In our tests on 74 crystals, 83 quadrupole couplings of various elements lay typically 10% from the measured ones, and within 25% four times in five, though small ones can be far off."}, "notes": ["The gradients are for atoms at rest. Vzz is the tensor's principal value of largest size. A coupling is the size of eQVzz/h, for the isotope's tabulated quadrupole moment Q (Stone, IAEA, INDC(NDS)-0833, 2021). A site's number counts its element's sites in the structure's order."], "caution": "Some of these results are doubtful; see the notes after them.", "structure": {"cell": {"a": 12.419, "c": 5.197}, "sites": [["La", "2a", 0, 0, 0], ["La", "8h", 0.1004, 0.3618, 0], ["La", "8h", 0.3103, 0.6115, 0], ["Ga", "8h", 0.1103, 0.7702, 0]], "relaxed_in": "r²SCAN", "starting_structure": "a calculated one, made by putting other elements into a structure from the Materials Project or the Crystallography Open Database and relaxing it with the learned potential PET-OMat"}, "values": {"sites": {"La1": {"Vzz_1e21_V_per_m2": 17.7, "asymmetry": 0.0, "isotope": "139La", "quadrupole_coupling_size_MHz": 88.2, "highest_NQR_line_MHz": 18.9}, "La2": {"Vzz_1e21_V_per_m2": -9.27, "asymmetry": 0.46, "isotope": "139La", "quadrupole_coupling_size_MHz": 46.2, "highest_NQR_line_MHz": 9.68}, "La3": {"Vzz_1e21_V_per_m2": 6.9, "asymmetry": 0.82, "isotope": "139La", "quadrupole_coupling_size_MHz": 34.3, "highest_NQR_line_MHz": 6.83}, "Ga": {"Vzz_1e21_V_per_m2": 1.55, "asymmetry": 0.62, "Vzz_axis": "at right angles to c", "isotope": "69Ga", "quadrupole_coupling_size_MHz": 6.41, "highest_NQR_line_MHz": 3.4}}}, "ground_state": {"method": "r²SCAN", "program": "dft", "energy_above_hull_meV_per_atom": 4, "magnetic_order": "none"}, "notes_on_the_results": {"notes": ["By Löwdin's projections, Ga's p orbital along the axis of Vzz holds 0.75 electrons, and the two across it 0.80 each on average. These counts move charge from anions to cations, so they compare only between sites with like neighbours, and to about 0.03 electron. In our tests an imbalance of under 0.2 electron followed the gradient poorly.", "At La1, La2 and La3, a coarser mesh of k-points may change the gradient by up to a quarter, or by 0.04 × 10²¹ V/m² where it is small.", "Where the asymmetry is near 1, Vzz's sign and axis say little."]}, "run_times": {"this_property": ["r²SCAN single point with electric field gradients, 2 runs (13 atoms): 14 s (320 k-points) and 27 s (648 k-points) on 16 vCPUs (AMD EPYC).", "r²SCAN single point (13 atoms, 320 k-points): 22 s on 16 vCPUs (AMD EPYC).", "Together these used 17 vCPU-minutes."]}}